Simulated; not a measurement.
{"title": "Co-reactant's ligand exchange, on α-cristobalite SiO₂(101) with 4.9 single silanols per nm²: first CoCp₂ binds at O–H and loses Cp as CpH; and in this step N₂H₄ replaces the grafted group's Cp with NHNH₂, releasing CpH", "sort": "co-reactant's ligand exchange", "process": "Steps of this sort occur in a co-reactant's half-cycle of atomic layer deposition. These molecules and this surface are one of many combinations that were calculated for comparison, and need not be a working process.", "equation": "O–Co(C₅H₅)* + N₂H₄ → O–Co(NHNH₂)* + CpH", "notation": "A star marks what is bound to the surface. The atoms before a grafted atom count the surface's hydrogens that its ligands have taken, and it may be bonded to more. Cp is cyclopentadienyl.", "surface": "α-cristobalite SiO₂(101) with 4.9 single silanols per nm², carrying the product of O–H* + CoCp₂ → O–Co(C₅H₅)* + CpH. Its Co atom is bonded to one O and one OH of the face's own", "molecules": ["CoCp₂, bis(cyclopentadienyl)cobalt", "N₂H₄, hydrazine", "CpH, cyclopentadiene"], "series": [{"series": "on α-cristobalite SiO₂(101) with 4.9 single silanols per nm²: first M(C₅H₅)₂ binds at O–H and loses Cp as CpH; and in this step N₂H₄ replaces the grafted group's Cp with NHNH₂, releasing CpH", "what_changes": "the central atom M", "here": "Co"}, {"series": "on α-cristobalite SiO₂(101) with 4.9 single silanols per nm²: first CoL₂ binds at O–H and loses L as HL; and in this step N₂H₄ replaces the grafted group's L with NHNH₂, releasing HL", "what_changes": "the ligand L", "here": "Cp"}, {"series": "on α-cristobalite SiO₂(101) with 4.9 single silanols per nm²: first CoCp₂ binds at O–H and loses Cp as CpH; and in this step HY replaces the grafted group's Cp with Y, releasing CpH", "what_changes": "the molecule HY", "here": "N₂H₄"}], "method": {"slab": "The slab was cut from the bulk crystal, with two sheets of tetrahedra. Its lowest layers are held at the bulk's places, and their cut bonds are capped with H. Its top was annealed with the learned potential PET-MAD-S 1.6, and r²SCAN+rVV10 then chose among several forms. The cell has r²SCAN+rVV10's own lattice constants. For this record DFT relaxed all but the 40 held atoms of the slab's 122 (CoSi₃₂C₅H₂₀O₆₄), in a periodic cell of 12.86 by 12.86 Å at 99° (1.63 nm²) that is 25 Å high.", "dft": "Plane-wave PAW DFT in our DFT code, with a cutoff of 540 eV (around which the plane waves fade out), the Γ point alone, Gaussian smearing of 0.01 eV and a dipole correction. Each gas is one molecule in a box, at the same cutoff. Structures were converged on r²SCAN+rVV10's own forces, to 0.03 eV/Å unless a doubt says otherwise, by our optimiser, in which a learned potential only chooses the next point. Each energy is then a single point with a search for lower electronic states, magnetic ones included. The values in HSE06-D3(BJ), rev-vdW-DF2, RPBE and ωB97M-V are such single points on r²SCAN+rVV10's structures, and not those methods' own minima or saddles. RPBE has no dispersion term, so can put a state that dispersion binds, as it does a large adsorbed molecule, far too high.", "search": "Paths were searched with the potential PET-MAD (PET-MAD-S 1.6, learned from r²SCAN without spin), with D3(BJ) added. From 6 choices of reacting atoms it relaxed 202 poses with the bonds half made, tried to climb from 27 of them to saddles, and drove the bonds from 20 other starts, and found 23 paths, repeats included. The choices were of these sorts: at the grafted Co, with the molecule's hydrogen going straight to the C₅H₅; at the grafted Co, with the molecule's proton passed on by an OH bonded to one Si; at the grafted Co, with the molecule's proton passed on by an OH bonded to one Co and one Si. A second learned potential made 155 further searches for saddles and relaxed 200 poses of the adsorbed gas. 7 of the lowest paths were then tried in DFT. The record gives one that runs downhill from the gas if there is one, and otherwise the lowest, preferring those without side reactions. Each saddle has a negative curvature in DFT, and was followed down on both sides. A lower path, or another reaction altogether, may exist. Any barrier between the gas and the path's start wasn't searched for in DFT.", "zero_point_terms": "They are harmonic, from the vibrations of 19 atoms at and around the reacting bonds, with all the others held. Each is for r²SCAN+rVV10's own states, and needn't suit a method whose value is between others.", "warnings": "The optimiser's points go through the program's interface for dynamics, which can warn of a trajectory's energy whenever the search jumps to an unrelated structure. A real change of electronic state at a given structure shows against its single point, and is then listed as a doubt."}, "known_errors": ["This sort of step missed our check against measurements. Against 4 measured apparent activation energies, of silanes with silica's OH and of water with Al–CH₃, with zero-point terms added, r²SCAN+rVV10 was off by 0.27 eV on average (31% of their mean size), and too low in 2. On the same structures the error was 0.26 eV (30%) in HSE06-D3(BJ), 0.28 eV (33%) in rev-vdW-DF2, 0.48 eV (56%) in RPBE. Of 5 differences over 0.3 eV between those cases, r²SCAN+rVV10 had the right sign in 3, and was off by 0.45 eV (55%) on average. One reference was measured in supercritical CO₂, and one is our slope through two measured rates. No barrier of a metal precursor, or on a nitride, was checked. As a rough test of energies, one molecule's ligand exchanges in r²SCAN+rVV10 released this share of a whole cycle's measured heat, which includes the film's condensation: 72% for Al₂O₃.", "In 97 random steps of this kind, searched with one potential, a second search with twice the tries found a path more than 0.1 eV lower, or one with no barrier, in 16, where barriers averaged 0.9 eV. Three slower ones hadn't ended, and neither search can find a mechanism that wasn't among its routes.", "On our structures, mostly of non-metals, VASP's single points repeated 133 of r²SCAN+rVV10's barriers to 0.008 eV on average (1% of their mean size), and 159 reaction energies to 0.012 eV (1%). A finer k-mesh moved such values by under 0.01 eV on average (under 1%), and by 0.17 eV at most.", "Energies are electronic ones, extrapolated to no smearing, with no zero-point, thermal or entropy terms and no spin–orbit coupling. They hold for this slab and coverage, and the slab's size wasn't varied for this case."], "doubts": ["Some of these results are doubtful; see the notes after them."], "reacting_bonds": {"site_and_mechanism": "at the grafted Co, with the molecule's hydrogen going straight to the C₅H₅", "bonds_to_form": ["H125–C114", "Co112–N123"], "bonds_to_break": ["N123–H125"], "bonds_free_to_break_or_stay": ["Co112–C113", "Co112–C114", "Co112–C115", "Co112–C116", "Co112–C117"]}, "outcome": "Two saddles were found on the path. The path's largest rise is from the path's start to the products apart.", "values": [{"quantity": "barrier", "definition": "The energy of saddle 1 less that of the path's start. It's the path's largest rise from a minimum to a later saddle. In HSE06-D3(BJ) and ωB97M-V, another of the path's saddles or minima gives a larger value, which is the one given.", "eV": {"r²SCAN+rVV10": 1.54, "HSE06-D3(BJ)": 2.06, "rev-vdW-DF2": 1.34, "RPBE": 1.43, "ωB97M-V": 2.31}, "agreement": "The slab's 4 methods with dispersion span 0.97 eV, or 63% of r²SCAN+rVV10's value.", "zero_point_term_to_add_eV": {"r²SCAN+rVV10": -0.17}}, {"quantity": "saddle's energy from the gas", "definition": "The energy of saddle 1 less that of the reactants apart. It's negative where the saddle lies below the gas's level. In HSE06-D3(BJ) and ωB97M-V, another of the path's saddles or minima gives a larger value, which is the one given.", "eV": {"r²SCAN+rVV10": 0.08, "HSE06-D3(BJ)": 1.05, "rev-vdW-DF2": -0.57, "RPBE": 0.4, "ωB97M-V": 1.27}, "agreement": "The slab's 4 methods with dispersion disagree on the sign, and span 1.84 eV. RPBE, without dispersion, has the same sign as r²SCAN+rVV10.", "zero_point_term_to_add_eV": {"r²SCAN+rVV10": -0.02}}, {"quantity": "reverse barrier", "definition": "The energy of saddle 1 less that of the path's end. It's the largest such rise on the way back from the path's end. In HSE06-D3(BJ) and ωB97M-V, another of the path's saddles or minima gives a larger value, which is the one given.", "eV": {"r²SCAN+rVV10": 0.63, "HSE06-D3(BJ)": 0.68, "rev-vdW-DF2": 0.67, "RPBE": 0.74, "ωB97M-V": 0.64}, "agreement": "The slab's 4 methods with dispersion span 0.05 eV, or 8% of r²SCAN+rVV10's value.", "zero_point_term_to_add_eV": {"r²SCAN+rVV10": -0.1}}, {"quantity": "largest rise, with further reactions", "definition": "Each method's own largest rise from one state to a later one, between the reactants and the products, among the states that it calculated. In r²SCAN+rVV10 it's from the path's start to the products apart. It isn't that of the equation as written, since other bonds have changed too (in the surface after the step, H109–N124 formed).", "eV": {"r²SCAN+rVV10": 1.91, "HSE06-D3(BJ)": 2.06, "rev-vdW-DF2": 2.34, "RPBE": 1.49, "ωB97M-V": 2.31}, "agreement": "The slab's 4 methods with dispersion span 0.43 eV, or 23% of r²SCAN+rVV10's value.", "zero_point_term_to_add_eV": {"r²SCAN+rVV10": -0.11}}, {"quantity": "adsorption energy", "definition": "The energy of the path's start less that of the reactants apart. It's negative where the gas binds, before it reacts. Only places near the reacting sites were searched.", "eV": {"r²SCAN+rVV10": -1.46, "HSE06-D3(BJ)": -1.01, "rev-vdW-DF2": -1.91, "RPBE": -1.03, "ωB97M-V": -1.04}, "agreement": "The slab's 4 methods with dispersion agree on the sign, and span 0.90 eV, or 62% of r²SCAN+rVV10's value. RPBE, without dispersion, has the same sign as r²SCAN+rVV10.", "zero_point_term_to_add_eV": {"r²SCAN+rVV10": 0.15}}, {"quantity": "reaction energy, with further reactions", "definition": "The energy of the products apart less that of the reactants apart. It's negative where the step releases energy. The surface after was relaxed from this path's end, and may not be in its lowest form. It isn't that of the equation as written, since other bonds have changed too (in the surface after the step, H109–N124 formed).", "eV": {"r²SCAN+rVV10": 0.45, "HSE06-D3(BJ)": 0.49, "rev-vdW-DF2": 0.43, "RPBE": 0.46, "ωB97M-V": 0.48}, "agreement": "The slab's 4 methods with dispersion agree on the sign, and span 0.06 eV, or 13% of r²SCAN+rVV10's value. RPBE, without dispersion, has the same sign as r²SCAN+rVV10.", "zero_point_term_to_add_eV": {"r²SCAN+rVV10": 0.04}}, {"quantity": "reaction energy to the lowest product found", "definition": "The same equation's energy, to the lowest product found, which DFT relaxed from a like state that this or another case had reached on the same face. This case's series take this value. In it Co112 is bonded to N123 and O98; N123 is bonded to H126, N124 and Co112.", "eV": {"r²SCAN+rVV10": 0.54, "HSE06-D3(BJ)": 0.58, "rev-vdW-DF2": 0.54, "RPBE": 0.51, "ωB97M-V": 0.64}, "agreement": "The slab's 4 methods with dispersion agree on the sign, and span 0.10 eV, or 19% of r²SCAN+rVV10's value. RPBE, without dispersion, has the same sign as r²SCAN+rVV10."}, {"quantity": "reaction energy before anything leaves", "definition": "The energy of the path's end less that of the reactants apart.", "eV": {"r²SCAN+rVV10": -0.56, "HSE06-D3(BJ)": 0.38, "rev-vdW-DF2": -1.23, "RPBE": -0.34, "ωB97M-V": 0.63}, "agreement": "The slab's 4 methods with dispersion disagree on the sign, and span 1.86 eV, or 332% of r²SCAN+rVV10's value. RPBE, without dispersion, has the same sign as r²SCAN+rVV10.", "zero_point_term_to_add_eV": {"r²SCAN+rVV10": 0.08}}, {"quantity": "desorption energy of what leaves, with further reactions", "definition": "The energy of the products apart less that of the path's end. It includes the surface's relaxation afterwards, and no barrier to it was searched for. It isn't that of the equation as written, since other bonds have changed too (in the surface after the step, H109–N124 formed).", "eV": {"r²SCAN+rVV10": 1.01, "HSE06-D3(BJ)": 0.12, "rev-vdW-DF2": 1.67, "RPBE": 0.8, "ωB97M-V": -0.16}, "agreement": "The slab's 4 methods with dispersion disagree on the sign, and span 1.83 eV, or 181% of r²SCAN+rVV10's value. RPBE, without dispersion, has the same sign as r²SCAN+rVV10.", "zero_point_term_to_add_eV": {"r²SCAN+rVV10": -0.04}}], "rate_constants": {"about": "log₁₀ of rates in s⁻¹ over one saddle at one site, by harmonic transition-state theory. Each takes its method's energies, and r²SCAN+rVV10's quantum vibrations of the atoms that the zero-point terms cover, with those under 50 cm⁻¹ raised to that. The spread is that of the methods with dispersion. It isn't the whole error, since tunnelling, other paths, anharmonic motion and the other atoms' entropy are left out. None is given where a barrier is too low for the theory, or from a molecule that the method binds by under 3kT. They haven't been checked against measurements, and aren't rates of growth or etching.", "tables": [{"of": "From the gas over saddle 1. It's for a free site and an ideal gas at 1 Torr, and holds while adsorbed molecules mostly desorb again. None is given where they would mostly fill the site. In HSE06-D3(BJ) and ωB97M-V another saddle or minimum gives a larger rise, so there the step is probably slower. The products lie above this saddle, so the whole step can be far slower.", "rates": [{"celsius": 100, "log10_per_second": {"r²SCAN+rVV10": null, "HSE06-D3(BJ)": -12.6, "rev-vdW-DF2": null, "RPBE": -4.9, "ωB97M-V": -14.7}}, {"celsius": 200, "log10_per_second": {"r²SCAN+rVV10": null, "HSE06-D3(BJ)": -10.0, "rev-vdW-DF2": null, "RPBE": -3.9, "ωB97M-V": -11.6}}, {"celsius": 300, "log10_per_second": {"r²SCAN+rVV10": -0.4, "HSE06-D3(BJ)": -8.2, "rev-vdW-DF2": null, "RPBE": -3.2, "ωB97M-V": -9.6}}, {"celsius": 400, "log10_per_second": {"r²SCAN+rVV10": -0.3, "HSE06-D3(BJ)": -7.0, "rev-vdW-DF2": null, "RPBE": -2.7, "ωB97M-V": -8.2}}]}, {"of": "From the path's start over saddle 1. The molecule can desorb instead, so this doesn't rank gases by how readily they react. In HSE06-D3(BJ) and ωB97M-V another saddle or minimum gives a larger rise, so there the step is probably slower. The products lie above this saddle, so the whole step can be far slower.", "rates": [{"celsius": 100, "log10_per_second": {"r²SCAN+rVV10": -5.9, "HSE06-D3(BJ)": -11.8, "rev-vdW-DF2": -3.3, "RPBE": -4.5, "ωB97M-V": -14.4}, "spread_in_decades": 11.1}, {"celsius": 200, "log10_per_second": {"r²SCAN+rVV10": -2.0, "HSE06-D3(BJ)": -6.6, "rev-vdW-DF2": 0.1, "RPBE": -0.8, "ωB97M-V": -8.7}, "spread_in_decades": 8.8}, {"celsius": 300, "log10_per_second": {"r²SCAN+rVV10": 0.6, "HSE06-D3(BJ)": -3.2, "rev-vdW-DF2": 2.3, "RPBE": 1.6, "ωB97M-V": -4.9}, "spread_in_decades": 7.2}, {"celsius": 400, "log10_per_second": {"r²SCAN+rVV10": 2.4, "HSE06-D3(BJ)": -0.8, "rev-vdW-DF2": 3.9, "RPBE": 3.3, "ωB97M-V": -2.3}, "spread_in_decades": 6.2}]}, {"of": "Backwards from the path's end over saddle 1. The molecule can desorb instead, so this doesn't rank gases by how readily they react. In HSE06-D3(BJ) and ωB97M-V another saddle or minimum gives a larger rise, so there the step is probably slower.", "rates": [{"celsius": 100, "log10_per_second": {"r²SCAN+rVV10": 5.6, "HSE06-D3(BJ)": null, "rev-vdW-DF2": 5.1, "RPBE": 4.2, "ωB97M-V": null}}, {"celsius": 200, "log10_per_second": {"r²SCAN+rVV10": 7.2, "HSE06-D3(BJ)": null, "rev-vdW-DF2": 6.8, "RPBE": 6.1, "ωB97M-V": null}}, {"celsius": 300, "log10_per_second": {"r²SCAN+rVV10": 8.2, "HSE06-D3(BJ)": null, "rev-vdW-DF2": 7.9, "RPBE": 7.3, "ωB97M-V": null}}, {"celsius": 400, "log10_per_second": {"r²SCAN+rVV10": 9.0, "HSE06-D3(BJ)": null, "rev-vdW-DF2": 8.7, "RPBE": 8.2, "ωB97M-V": null}}]}]}, "notes": ["HSE06-D3(BJ)'s values are less sure, since the program warned of the surface before the step (dispersion reference change)."], "states": {"about": "All of these are r²SCAN+rVV10's, unless a key names another method. An atom's number is its place in the cell, and a bonded neighbour is any atom within about 1.3 times the sum of the covalent radii, which at a saddle can be a mere contact. Energies count from the surface before the step, with any arriving gas far away. An imaginary wavenumber is from DFT's curvature along a direction that the optimiser's model gave, so its size is a lower limit. Stiff vibrations are the harmonic ones above 1300 cm⁻¹, of the atoms around the reacting bonds alone. Atoms' moments are Hirshfeld's. A slab's gap and edges are those of the whole thin slab at its k-points, surface states and underside included, so they aren't the material's own. Where a molecule has no bound empty level, its LUMO is a state of its box. The dipole is the whole cell's, and is positive where its positive end is on top.", "in_order": [{"state": "the surface before the step", "is": "a minimum", "lengths_Å": {"Co112–C113": 2.24, "Co112–C114": 2.17, "Co112–C115": 2.14, "Co112–C116": 2.2, "Co112–C117": 2.28}, "bonded_neighbours_Å": {"Co112": "O98 1.88, O104 2.20, C115 2.14, C114 2.17, C116 2.20, C113 2.24, C117 2.28", "C113": "H118 1.08, C117 1.42, C114 1.42, Co112 2.24", "C114": "H119 1.08, C113 1.42, C115 1.43, Co112 2.17", "C115": "H120 1.08, C116 1.42, C114 1.43, Co112 2.14", "C116": "H121 1.08, C117 1.42, C115 1.42, Co112 2.20", "C117": "H122 1.08, C113 1.42, C116 1.42, Co112 2.28"}, "bader_charges_e": {"Co112": 1.15, "C113": -0.12, "C114": -0.15, "C115": -0.15, "C116": -0.13, "C117": -0.1}, "moments_muB": {"cell": 3.0, "Co112": 2.49, "C117": 0.11}, "gap_eV": {"r²SCAN+rVV10": 1.77, "HSE06-D3(BJ)": 3.63}, "band_edges_from_the_vacuum_eV": {"r²SCAN+rVV10": {"highest_filled": -5.09, "lowest_empty": -3.32}, "HSE06-D3(BJ)": {"highest_filled": -5.83, "lowest_empty": -2.2}}, "dipole_e_Å": 0.08}, {"state": "the arriving gas", "is": "a molecule of N₂H₄", "lengths_Å": {"N123–H125": 1.02}, "stiff_vibrations_per_cm": [1304, 1337, 1673, 1687, 3441, 3454, 3547, 3553], "bonded_neighbours_Å": {"N123": "H126 1.01, H125 1.02, N124 1.43", "H125": "N123 1.02"}, "bader_charges_e": {"N123": -0.69, "H125": 0.33}, "homo_lumo_gap_eV": {"r²SCAN+rVV10": 5.77, "HSE06-D3(BJ)": 6.32}}, {"state": "the path's start", "is": "a minimum", "energy_eV": -1.46, "lengths_Å": {"H125–C114": 3.7, "Co112–N123": 1.98, "N123–H125": 1.02, "Co112–C113": 2.06, "Co112–C114": 2.1, "Co112–C115": 2.06, "Co112–C116": 2.07, "Co112–C117": 2.08}, "bonded_neighbours_Å": {"Co112": "O98 1.85, N123 1.98, C113 2.06, C115 2.06, C116 2.07, C117 2.08, C114 2.10", "C113": "H118 1.08, C114 1.43, C117 1.43, Co112 2.06", "C114": "H119 1.08, C115 1.41, C113 1.43, Co112 2.10", "C115": "H120 1.08, C114 1.41, C116 1.44, Co112 2.06", "C116": "H121 1.08, C117 1.41, C115 1.44, Co112 2.07", "C117": "H122 1.08, C116 1.41, C113 1.43, Co112 2.08", "N123": "H126 1.01, H125 1.02, N124 1.44, Co112 1.98", "H125": "N123 1.02"}, "bader_charges_e": {"Co112": 0.95, "C113": -0.13, "C114": -0.1, "C115": -0.15, "C116": -0.14, "C117": -0.1, "N123": -0.71, "H125": 0.4, "sum over the atoms from the gas": 0.17}, "moments_muB": {"cell": 1.0, "Co112": 0.91}, "gap_eV": {"r²SCAN+rVV10": 2.07, "HSE06-D3(BJ)": 3.89}, "dipole_e_Å": 0.68, "other_bonds_since_the_reactants": "O104–Co112 parted"}, {"state": "saddle 1", "is": "a saddle", "energy_eV": 0.08, "lengths_Å": {"H125–C114": 2.76, "Co112–N123": 1.87, "N123–H125": 1.57, "Co112–C113": 2.1, "Co112–C114": 2.08, "Co112–C115": 2.05, "Co112–C116": 2.08, "Co112–C117": 2.15}, "angles_deg": {"N123–H125–C114": 120, "Co112–C114–H125": 32, "H125–N123–Co112": 50, "C113–Co112–N123": 163, "C114–Co112–N123": 149, "C115–Co112–N123": 113, "C116–Co112–N123": 102, "C117–Co112–N123": 125}, "imaginary_wavenumber_per_cm": 970, "bonded_neighbours_Å": {"Co112": "H125 1.49, N123 1.87, O98 1.88, C115 2.05, C116 2.08, C114 2.08, C113 2.10, C117 2.15", "C113": "H118 1.08, C117 1.42, C114 1.43, Co112 2.10", "C114": "H119 1.08, C115 1.42, C113 1.43, Co112 2.08", "C115": "H120 1.08, C114 1.42, C116 1.43, Co112 2.05", "C116": "H121 1.08, C117 1.42, C115 1.43, Co112 2.08", "C117": "H122 1.08, C116 1.42, C113 1.42, Co112 2.15", "N123": "H126 1.01, N124 1.40, Co112 1.87", "H125": "Co112 1.49"}, "bader_charges_e": {"Co112": 0.98, "C113": -0.12, "C114": -0.1, "C115": -0.11, "C116": -0.12, "C117": -0.09, "N123": -0.6, "H125": 0.02}, "moments_muB": {"cell": 1.0, "Co112": 0.62, "N123": 0.21}, "gap_eV": {"r²SCAN+rVV10": 1.65, "HSE06-D3(BJ)": 3.16}, "dipole_e_Å": 0.71, "other_bonds_since_the_reactants": "Co112–H125 formed, and O104–Co112 parted"}, {"state": "intermediate 1", "is": "a minimum", "energy_eV": -0.29, "lengths_Å": {"H125–C114": 2.37, "Co112–N123": 1.82, "N123–H125": 2.29, "Co112–C113": 2.12, "Co112–C114": 2.08, "Co112–C115": 2.04, "Co112–C116": 2.09, "Co112–C117": 2.14}, "other_bonds_since_the_reactants": "Co112–H125 formed, and O104–Co112 parted"}, {"state": "saddle 2", "is": "a saddle", "energy_eV": 0.05, "lengths_Å": {"H125–C114": 1.48, "Co112–N123": 1.8, "N123–H125": 2.75, "Co112–C113": 2.09, "Co112–C114": 2.04, "Co112–C115": 2.03, "Co112–C116": 2.07, "Co112–C117": 2.12}, "angles_deg": {"N123–H125–C114": 112, "Co112–C114–H125": 49, "H125–N123–Co112": 32, "C113–Co112–N123": 170, "C114–Co112–N123": 137, "C115–Co112–N123": 104, "C116–Co112–N123": 103, "C117–Co112–N123": 132}, "imaginary_wavenumber_per_cm": 691, "bonded_neighbours_Å": {"Co112": "H125 1.55, N123 1.80, O98 1.89, C115 2.03, C114 2.04, C116 2.07, C113 2.09, C117 2.12", "C113": "H118 1.08, C117 1.41, C114 1.45, Co112 2.09", "C114": "H119 1.08, C113 1.45, C115 1.46, Co112 2.04", "C115": "H120 1.08, C116 1.41, C114 1.46, Co112 2.03", "C116": "H121 1.08, C115 1.41, C117 1.42, Co112 2.07", "C117": "H122 1.08, C113 1.41, C116 1.42, Co112 2.12", "N123": "H126 1.01, N124 1.40, Co112 1.80", "H125": "Co112 1.55"}, "bader_charges_e": {"Co112": 1.01, "C113": -0.11, "C114": -0.07, "C115": -0.12, "C116": -0.09, "C117": -0.08, "N123": -0.65, "H125": -0.03}, "moments_muB": {"cell": 1.0, "Co112": 0.54, "N123": 0.31}, "gap_eV": {"r²SCAN+rVV10": 1.71, "HSE06-D3(BJ)": 3.14}, "dipole_e_Å": 0.77, "other_bonds_since_the_reactants": "O104–Co112 parted"}, {"state": "the path's end", "is": "a minimum", "energy_eV": -0.56, "lengths_Å": {"H125–C114": 1.09, "Co112–N123": 1.78, "N123–H125": 4.03, "Co112–C113": 2.12, "Co112–C114": 2.45, "Co112–C115": 2.01, "Co112–C116": 1.98, "Co112–C117": 2.04}, "bonded_neighbours_Å": {"Co112": "N123 1.78, O98 1.85, C116 1.98, C115 2.01, C117 2.04, C113 2.12", "C113": "H118 1.08, C117 1.40, C114 1.51, Co112 2.12", "C114": "H125 1.09, H119 1.10, C115 1.51, C113 1.51", "C115": "H120 1.08, C116 1.41, C114 1.51, Co112 2.01", "C116": "H121 1.08, C115 1.41, C117 1.44, Co112 1.98", "C117": "H122 1.08, C113 1.40, C116 1.44, Co112 2.04", "N123": "H126 1.01, N124 1.40, Co112 1.78", "H125": "C114 1.09"}, "bader_charges_e": {"Co112": 1.02, "C113": -0.14, "C114": 0.05, "C115": -0.12, "C116": -0.12, "C117": -0.09, "N123": -0.65, "H125": 0.03}, "moments_muB": {"cell": 1.0, "Co112": 0.78, "N123": 0.22}, "gap_eV": {"r²SCAN+rVV10": 1.75, "HSE06-D3(BJ)": 3.29}, "dipole_e_Å": 0.73, "other_bonds_since_the_reactants": "O104–Co112 parted"}, {"state": "the surface after the step", "is": "a minimum", "lengths_Å": {"Co112–N123": 1.91}, "stiff_vibrations_per_cm": [1471, 1494, 1634, 1660, 3271, 3312, 3434, 3494], "bonded_neighbours_Å": {"Co112": "O98 1.82, O105 1.93, N123 1.91", "N123": "H126 1.02, N124 1.45, Co112 1.91"}, "bader_charges_e": {"Co112": 1.25, "N123": -0.77}, "moments_muB": {"cell": 3.0, "Co112": 2.6, "O98": 0.12, "N123": 0.12}, "gap_eV": {"r²SCAN+rVV10": 2.12, "HSE06-D3(BJ)": 4.74}, "band_edges_from_the_vacuum_eV": {"r²SCAN+rVV10": {"highest_filled": -5.11, "lowest_empty": -2.98}, "HSE06-D3(BJ)": {"highest_filled": -6.52, "lowest_empty": -1.78}}, "dipole_e_Å": 0.25, "other_bonds_since_the_reactants": "O105–Co112 and H109–N124 formed, and O104–Co112 and O105–H109 parted"}, {"state": "the leaving gas", "is": "a molecule of C₅H₆", "lengths_Å": {"H125–C114": 1.1}, "bonded_neighbours_Å": {"C113": "H118 1.08, C117 1.35, C114 1.50", "C114": "H125 1.10, H119 1.10, C115 1.50, C113 1.50", "C115": "H120 1.08, C116 1.35, C114 1.50", "C116": "H121 1.08, C115 1.35, C117 1.46", "C117": "H122 1.08, C113 1.35, C116 1.46", "H125": "C114 1.10"}, "bader_charges_e": {"C113": -0.05, "C114": 0.02, "C115": -0.05, "C116": -0.04, "C117": -0.04, "H125": 0.03}, "homo_lumo_gap_eV": {"r²SCAN+rVV10": 4.15, "HSE06-D3(BJ)": 5.0}}]}, "structures": {"about": "Positions in Å of the reacting groups and the atoms that hold them, with the vacuum along +z. The slab is periodic in its plane, so two bonded atoms may be printed a cell apart. The minima and saddles are r²SCAN+rVV10's.", "the path's start": "O98 1.36 11.34 13.78; Co112 0.96 10.74 15.49; C113 -0.39 9.21 15.18; C114 0.68 8.72 16.00; C115 0.73 9.55 17.15; C116 -0.35 10.50 17.08; C117 -1.04 10.28 15.87; H118 -0.66 8.83 14.21; H119 1.36 7.92 15.75; H120 1.45 9.47 17.95; H121 -0.58 11.26 17.82; H122 -1.88 10.85 15.50; N123 2.38 11.95 16.16; N124 2.61 13.10 15.32; H125 3.23 11.40 16.20; H126 2.16 12.28 17.09; H127 2.58 12.70 14.38; H128 3.56 13.44 15.48", "saddle 1": "O98 1.34 11.21 13.85; Co112 0.93 10.60 15.58; C113 -0.42 9.08 15.08; C114 0.73 8.53 15.72; C115 0.81 9.14 17.01; C116 -0.30 10.03 17.15; C117 -1.08 9.96 15.97; H118 -0.73 8.86 14.07; H119 1.42 7.82 15.30; H120 1.58 8.96 17.75; H121 -0.49 10.66 18.00; H122 -1.96 10.54 15.74; N123 1.68 12.19 16.20; N124 2.46 13.02 15.39; H125 2.33 10.76 16.07; H126 1.90 12.35 17.18; H127 2.38 12.60 14.46; H128 3.45 12.99 15.65", "saddle 2": "O98 1.23 11.31 13.80; Co112 0.82 10.68 15.54; C113 -0.39 9.04 15.07; C114 0.70 8.69 15.97; C115 0.48 9.51 17.16; C116 -0.65 10.32 16.95; C117 -1.19 10.03 15.66; H118 -0.51 8.65 14.07; H119 1.26 7.77 15.92; H120 1.12 9.52 18.03; H121 -1.02 11.08 17.63; H122 -2.04 10.50 15.20; N123 1.67 12.13 16.20; N124 2.49 12.96 15.42; H125 1.81 9.49 15.44; H126 1.85 12.29 17.18; H127 2.48 12.54 14.49; H128 3.45 12.96 15.75", "the path's end": "O98 1.32 11.23 13.83; Co112 0.61 10.82 15.49; C113 -0.44 9.04 15.04; C114 0.61 8.41 15.93; C115 0.67 9.48 16.99; C116 -0.53 10.22 17.00; C117 -1.21 9.94 15.77; H118 -0.68 8.70 14.04; H119 0.30 7.42 16.31; H120 1.41 9.51 17.78; H121 -0.85 10.92 17.76; H122 -2.13 10.41 15.42; N123 1.47 12.21 16.20; N124 2.39 13.00 15.50; H125 1.57 8.26 15.42; H126 1.59 12.37 17.19; H127 2.49 12.55 14.58; H128 3.30 13.01 15.95"}, "notes_on_the_results": {"doubts": ["By the surface after the step, H109–N124 formed, and O105–H109 parted too. The equation doesn't show that, and the energies include it.", "Another proposed path, which might be lower, came to nothing in DFT. Its hardest step came after the ligand was freed.", "The total spin changes between the reactants apart and the path's start. The crossing between the spin states wasn't calculated, and may lie higher or slow the step.", "The total spin changes between the path's end and the products apart. The crossing between the spin states wasn't calculated, and may lie higher or slow the step.", "The program warned of the electronic state or energy of the surface after the step (changed spin)."]}, "run_times": ["search for the lowest product with the learned potential PET-MAD and D3(BJ), 2 runs (128 to 133 atoms): 395 to 407 s each on 16 vCPUs (Intel Xeon).", "first guesses at the step's saddles with the learned potential PET-MAD and D3(BJ), 2 runs (128 to 133 atoms): 310 to 668 s each on 16 vCPUs (AMD EPYC, Intel Xeon).", "relaxations with a learned potential, and not DFT, 3 runs (117 to 128 atoms): 37 to 63 s each on one shared H100.", "checks of the proposed structures with the learned potential PET-MAD and D3(BJ), 3 runs (128 to 133 atoms): 76 to 808 s each on 8 vCPUs (AMD EPYC, Intel Xeon).", "r²SCAN+rVV10 relaxation in our DFT code, with the learned potential PET-MAD choosing the steps, 18 runs (112 to 128 atoms): 32 to 1,504 s each on 16 vCPUs (AMD EPYC, Intel Xeon).", "r²SCAN+rVV10 single point in our DFT code, with a search for lower electronic states, 23 runs (112 to 128 atoms): 43 to 734 s each on 16 vCPUs (AMD EPYC, AMD EPYC 9755, Intel Xeon).", "r²SCAN+rVV10 relaxation of a molecule in our DFT code, with the learned potential PET-MAD choosing the steps (21 atoms): 61 s on 16 vCPUs (AMD EPYC).", "r²SCAN+rVV10 single point of a molecule in our DFT code, with a search for lower electronic states (21 atoms): 43 s on 16 vCPUs (Intel Xeon).", "search for the step's paths with the learned potential PET-MAD and D3(BJ) (128 atoms): 10,422 s on 16 vCPUs (AMD EPYC).", "searches for saddles and their ends with a learned potential, and not DFT, 3 runs (128 atoms): 30 to 646 s each on one shared H100.", "turning groups about their bonds, with no energies: 3 s on 4 vCPUs (AMD EPYC).", "r²SCAN+rVV10 relaxation of a molecule in our DFT code, with the learned potential PET-MAD choosing the steps, 3 runs (6 to 11 atoms): 19 to 34 s each on 8 vCPUs (AMD EPYC, Intel Xeon).", "r²SCAN+rVV10 single point of a molecule in our DFT code, with a search for lower electronic states, 3 runs (6 to 11 atoms): 15 to 64 s each on 8 vCPUs (AMD EPYC, AMD EPYC 9755, Intel Xeon).", "r²SCAN+rVV10 search for saddles and their ends in our DFT code, with the learned potential PET-MAD choosing the steps (128 atoms): 12,518 s on 16 vCPUs (Intel Xeon).", "rev-vdW-DF2 single point in our DFT code, with a search for lower electronic states, 2 runs (117 to 122 atoms): 176 to 244 s each on 16 vCPUs (Intel Xeon).", "RPBE single point in our DFT code, with a search for lower electronic states, 2 runs (117 to 122 atoms): 92 to 110 s each on 16 vCPUs (Intel Xeon).", "HSE06-D3(BJ) single point in our DFT code, with a search for lower electronic states, 2 runs (117 to 122 atoms): 27 to 32 s each on one H100.", "ωB97M-V single point in our DFT code, with a search for lower electronic states, 2 runs (117 to 122 atoms): 59 to 61 s each on one H100.", "rev-vdW-DF2 single point of a molecule in our DFT code, with a search for lower electronic states, 2 runs (6 to 11 atoms): 17 to 26 s each on 8 vCPUs (AMD EPYC).", "RPBE single point of a molecule in our DFT code, with a search for lower electronic states, 2 runs (6 to 11 atoms): 12 to 16 s each on 8 vCPUs (AMD EPYC, AMD EPYC 9755).", "HSE06-D3(BJ) single point of a molecule in our DFT code, with a search for lower electronic states, 2 runs (6 to 11 atoms): 21 to 25 s each on 8 vCPUs (AMD EPYC, AMD EPYC 9755).", "ωB97M-V single point of a molecule in our DFT code, with a search for lower electronic states, 2 runs (6 to 11 atoms): 62 to 83 s each on 8 vCPUs (AMD EPYC).", "rev-vdW-DF2 single points on 5 structures in our DFT code, with a search for lower electronic states (128 atoms): 396 s on 16 vCPUs (AMD EPYC).", "RPBE single points on 5 structures in our DFT code, with a search for lower electronic states (128 atoms): 394 s on 16 vCPUs (AMD EPYC 9755).", "HSE06-D3(BJ) single points on 5 structures in our DFT code, with a search for lower electronic states (128 atoms): 147 s on one H100.", "ωB97M-V single points on 5 structures in our DFT code, with a search for lower electronic states (128 atoms): 304 s on one H100.", "r²SCAN+rVV10 force constants by finite differences in our DFT code, 6 runs (117 to 128 atoms): 841 to 2,802 s each on 16 vCPUs (AMD EPYC, Intel Xeon).", "r²SCAN+rVV10 force constants by finite differences in our DFT code, 2 runs (6 to 11 atoms): 100 to 232 s each on 8 vCPUs (AMD EPYC)."]}